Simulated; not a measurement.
{"formula": "Y3RhPt2Zn2Sn", "space_group": "Amm2", "property": "electric field gradients and quadrupole couplings", "method": {"name": "r²SCAN", "program": "dft", "known_error": "These runs use's own PAW data, which differ from the ground state's."}, "notes": ["The gradients are for atoms at rest. Vzz is the tensor's principal value of largest size. A coupling is the size of eQVzz/h, for the isotope's tabulated quadrupole moment Q (Stone, IAEA, INDC(NDS)-0833, 2021). A site's number counts its element's sites in the structure's order.", "Spin–orbit coupling is left out, which can move the gradients at and beside Pt and Sn. In our tests it moved some heavy elements' by next to nothing, and Bi's in Bi₂Se₃ by over half.", "At Y1, Y2, Rh, Zn and Sn, a coarser mesh of k-points may change the gradient by up to a quarter, or by 0.04 × 10²¹ V/m² where it is small.", "We haven't compared a gradient at Pt with measurement, so the known error doesn't cover it."], "caution": "Some of these results are doubtful; see the notes after them.", "structure": {"cell": {"a": 3.848, "b": 12.785, "c": 7.341}, "sites": [["Y", "2a", 0, 0, 0], ["Y", "4d", 0, 0.2067, 0.4009], ["Rh", "2a", 0, 0, 0.6156], ["Pt", "4e", 0.5, 0.1672, 0.1035], ["Zn", "4e", 0.5, 0.1268, 0.728], ["Sn", "2b", 0.5, 0, 0.3642]], "relaxed_in": "r²SCAN", "starting_structure": "a calculated one from the Open Quantum Materials Database"}, "values": {"sites": {"Y1": {"Vzz_1e21_V_per_m2": -1.5, "asymmetry": 0.52}, "Y2": {"Vzz_1e21_V_per_m2": 2.66, "asymmetry": 0.89}, "Rh": {"Vzz_1e21_V_per_m2": -4.77, "asymmetry": 0.54}, "Pt": {"Vzz_1e21_V_per_m2": 31.7, "asymmetry": 0.49, "Vzz_axis": "along a"}, "Zn": {"Vzz_1e21_V_per_m2": 1.73, "asymmetry": 0.62, "isotope": "67Zn", "quadrupole_coupling_size_MHz": 5.11, "highest_NQR_line_MHz": 1.44}, "Sn": {"Vzz_1e21_V_per_m2": -2.23, "asymmetry": 0.99}}}, "ground_state": {"method": "r²SCAN", "program": "dft", "energy_above_hull_meV_per_atom": 31, "magnetic_order": "none"}, "notes_on_the_results": {"notes": ["By Löwdin's projections in the DFT code, Pt's d orbitals hold 9.10 electrons, and dxy + dx²−y² − (dxz + dyz)/2 − dz² is +0.02, with z along the axis of Vzz. These counts move charge from anions to cations, so they compare only between sites with like neighbours, and to about 0.03 electron. A positive imbalance makes Vzz more positive, but uneven p orbitals, which aren't counted, often outweigh it.", "The gradient at Pt is what is left of large parts that cancel.", "Where the asymmetry is near 1, Vzz's sign and axis say little."]}, "run_times": {"this_property": ["r²SCAN single point with electric field gradients (9 atoms, 2,541 k-points): 5.2 min on 4 vCPUs (Intel Xeon).", "r²SCAN single point with electric field gradients on a coarser k-mesh as a check (9 atoms, 1,040 k-points): 1.9 min on 4 vCPUs (Intel Xeon).", "r²SCAN single point (9 atoms, 540 k-points): 59 s on 4 vCPUs (AMD EPYC).", "Together these used 32 vCPU-minutes."]}}